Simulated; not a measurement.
{"step": "CH3CHCHCH2* → CH2CHCHCH2* + H*", "face": "Ir(111)", "about": "Part of a network of reactions for the thermal atomic layer deposition of Ir on itself. The slab was cut from the crystal at rev-vdW-DF2's lattice (a = 3.859 Å), and is 11.1 Å thick, with its lowest 67% of atoms held. In rev-vdW-DF2's tests of this slab with Cl, CO and an adatom, a finer k-mesh than the energies' moved an energy of adsorption by up to 0.02 eV (1.0%), a wider cell (where the site was the same) by 0.05 eV (2.3%), and more held layers by 0.06 eV (2.9%), where the percentages are of those energies' mean size.", "method": "Plane-wave PAW DFT in our DFT code. rev-vdW-DF2 made the structures and vibrations, from starts that learned potentials proposed, and r²SCAN+rVV10, optB88-vdW and RPBE are single points on those structures. optB88-vdW is close kin to rev-vdW-DF2, so their agreement shows little, and RPBE has no dispersion, so it binds large fragments too weakly. A star marks what is adsorbed. Each fragment is alone in its cell on a clean face, where a film that grows is crowded and rough. Energies are electronic, with no zero-point energy unless they say so. The slab is Ir96, with its lowest 64 atoms held, in a cell of 1.03 nm² by 27.5 Å, with a dipole correction. Its k-mesh is 2×2 shifted for structures and 3×3 shifted for energies, which are extrapolated from a Gaussian smearing of 0.2 eV. Each energy had a search for lower electronic states. rev-vdW-DF2's also tested for a magnet, and the other methods have spin only where it found one. Wavenumbers are with the slab held still, so by the reduced mass the stretch of a bond to one of its atoms is too low, by up to about half where that atom is much the lighter. Reactants and products are each at their lowest found, and apart, from runs that aren't among those timed here. Atoms count as bonded within 1.22 times the sum of their covalent radii plus 0.1 Å, and hollows of different stacking aren't told apart.", "search": "The learned potential PET-MAD began 18 scans and 40 guesses with the bonds half made, and refined the lowest, which it also tried at 24 other places. Another learned potential climbed from 32 copies of the lowest tops. DFT tried 3 of the lowest paths, and a lower one may exist. Moves between sites and conformers are taken to be faster than the step. One calculator jumped between all these structures, which is the likely cause of any warning on its trajectory's energy.", "known_errors": ["Against 15 barriers of small molecules on Ru, Rh, Ir and NiAl, derived from measurements (three are those of functionals that match molecular beams, one of them RPBE), the mean absolute error was 0.41 eV (46% of the mean size) in rev-vdW-DF2, 0.50 (55%) in r²SCAN+rVV10, 0.35 (39%) in optB88-vdW and 0.16 (18%) in RPBE. On average rev-vdW-DF2 put the 7 from the gas 0.56 eV (77%) too low, the 5 splittings on the surface 0.29 eV (31%) too low and the 3 recombinations 0.28 eV (22%) too high. In rev-vdW-DF2, 29 differences between them of over 0.2 eV (0.87 on average) were 58% off, and 86% had the right sign. So rev-vdW-DF2 missed our pass mark (0.2 eV and 25%, with differences under 50% off and 85% right in sign). RPBE met it. Trends between faces are barely tested. No measured case had a halogen, a precursor or a large ligand, or was on Mo or a silicide.", "A random 162 steps were searched again on PET-MAD alone, about three times as hard and from another seed. In rev-vdW-DF2 its top was over 0.1 eV lower (about 14% of a typical barrier) in 24, and that much higher in 11. Only 10 of the lower ones were converged saddles that lead to the products, and those were at most 0.5 eV lower.", "As a test of the program alone, VASP made r²SCAN+rVV10 single points on the same structures for 1099 steps of smaller fragments without spin. Its barriers differed from our DFT code's by a mean 0.004 eV (0.6% of their mean size), and by at most 0.03."], "outcome": "The top is a saddle that was converged on DFT's forces, with a negative curvature along its mode. DFT relaxations from its two sides gave the structures before and after it. Those could stop at 0.05 eV/Å, so either may be a shelf and no true minimum.", "top_above_the_reactants_eV": {"rev-vdW-DF2": 0.55, "r²SCAN+rVV10": 0.55, "optB88-vdW": 0.67, "RPBE": 0.77, "range": "0.22 eV, 35% of their mean size (0.12 eV without RPBE)"}, "reaction_energy_eV": {"rev-vdW-DF2": -0.22, "r²SCAN+rVV10": -0.29, "optB88-vdW": -0.15, "RPBE": 0.0, "range": "0.29 eV, 176% of their mean size (0.14 eV without RPBE)", "signs": "too near zero to tell"}, "rates": {"about": "By transition-state theory, at kT/h over the highest in free energy of the top and the two sides, with no tunnelling, diffusion or count of equivalent paths. Where two fragments meet, a constant is per site, and is to be multiplied by both coverages. The adsorbate's atoms vibrate harmonically on a rigid slab, with imaginary modes and those under 50 cm⁻¹ raised to that, which understates the entropy of what is loosely bound.", "°C": [200, 300, 400], "forward": {"rev-vdW-DF2_zero_point_change_to_the_top_eV": -0.15, "rev-vdW-DF2_prefactor_over_the_top_at_300_°C_per_s": "1.4e+12", "log10_rate_constant_per_s": {"rev-vdW-DF2": [7.9, 8.6, 9.2], "r²SCAN+rVV10": [7.8, 8.6, 9.2], "optB88-vdW": [6.6, 7.6, 8.3], "RPBE": [5.4, 6.6, 7.5], "range": [2.5, 2.0, 1.7], "range_without_RPBE": [1.3, 1.0, 0.9]}}, "backward": {"rev-vdW-DF2_zero_point_change_to_the_top_eV": -0.06, "rev-vdW-DF2_prefactor_over_the_top_at_300_°C_per_s": "5.7e+12", "log10_rate_constant_per_s": {"rev-vdW-DF2": [5.2, 6.5, 7.5], "r²SCAN+rVV10": [4.3, 5.8, 6.9], "optB88-vdW": [4.6, 6.0, 7.1], "RPBE": [5.0, 6.4, 7.4], "range": [0.9, 0.7, 0.6], "range_without_RPBE": [0.9, 0.7, 0.6]}}}, "in_rev-vdW-DF2": {"apart": {"CH3CHCHCH2*": "C to 1 Ir (×3)", "CH2CHCHCH2*": "C to 1 Ir (×4)", "H*": "H to 1 Ir"}, "along_the_path": {"before": {"eV_against_the_top_on_the_structures_mesh": -0.4, "parting_C8–H9_Å": 1.12, "bonded": "C to 1 Ir (×3)"}, "top": {"eV_against_the_top_on_the_structures_mesh": 0.0, "parting_C8–H9_Å": 1.49, "bonded": "C to 1 Ir (×4); H to 1 Ir"}, "after": {"eV_against_the_top_on_the_structures_mesh": -0.57, "parting_C8–H9_Å": 2.52, "bonded": "C to 1 Ir (×4); H to 3 Ir"}}, "at_the_top": {"bonds_to_the_slab_Å": {"C1–Ir(s)": [2.13], "C4–Ir(s)": [2.18], "C6–Ir(s)": [2.15], "C8–Ir(s)": [2.29], "H9–Ir(s)": [1.63]}, "own_bonds_Å": {"C1–C4": 1.49, "C4–C6": 1.49, "C6–C8": 1.5}, "bader_charge_e": -0.11, "bader_charges_e": {"C1": -0.11, "C4": -0.08, "C6": -0.07, "C8": -0.1}, "work_function_eV": {"clean": 5.75, "with_it": 4.81}, "d_band_centre_of_the_bonded_atoms_when_clean_eV": -2.13, "largest_move_of_a_slab_atom_Å": 0.14, "wavenumbers_cm-1": "737i 154 162 184 223 335 408 455 481 542 577 708 769 833 910 920 1012 1029 1052 1071 1151 1165 1216 1299 1399 1401 2056 2897 2899 2913 2939 3016 3033", "structure_Å": "C1 0.00 0.00 2.13; H2 0.23 -0.95 2.64; H3 -0.92 0.44 2.53; C4 1.14 0.96 2.08; H5 1.06 1.85 2.72; C6 2.48 0.29 2.07; H7 2.55 -0.62 2.69; C8 3.63 1.23 2.31; H9 4.15 2.44 1.63; H10 4.56 0.72 2.61; H11 3.37 1.99 3.07; Ir(s) -0.26 -0.52 0.08; Ir(s) 1.10 1.85 0.09; Ir(s) 2.55 -0.51 0.08; Ir(s) 3.90 1.86 0.13"}}, "run_times": ["a search for a fragment's poses with the learned potential PET-MAD (107 atoms): 820 s on 16 vCPUs (Intel Xeon).", "a search for a step's saddles with the learned potential PET-MAD (107 atoms): 611 s on 16 vCPUs (Intel Xeon).", "rev-vdW-DF2 search for a saddle and its ends in our DFT code, with the learned potential PET-MAD choosing the steps, 2 runs (107 atoms): 1,921 to 2,678 s each on 16 vCPUs (Intel Xeon).", "rev-vdW-DF2 relaxation of a slab in our DFT code (96 atoms): 58 s on 16 vCPUs (AMD EPYC).", "rev-vdW-DF2 single point on a slab in our DFT code, with a search for lower electronic states, 3 runs (96 to 107 atoms): 30 to 1,041 s each on 16 vCPUs (AMD EPYC, Intel Xeon).", "r²SCAN+rVV10 single point on a slab in our DFT code, with a search for lower electronic states, 2 runs (96 to 107 atoms): 206 to 396 s each on 16 vCPUs (AMD EPYC, Intel Xeon).", "optB88-vdW single point on a slab in our DFT code, with a search for lower electronic states, 2 runs (96 to 107 atoms): 52 to 171 s each on 16 vCPUs (AMD EPYC, Intel Xeon).", "RPBE single point on a slab in our DFT code, with a search for lower electronic states, 2 runs (96 to 107 atoms): 39 to 62 s each on 16 vCPUs (AMD EPYC).", "searches for saddles and their ends with a learned potential, and not DFT (107 atoms): 18 s on one shared H100.", "rev-vdW-DF2 force constants of an adsorbate by finite differences in our DFT code, 2 runs (107 atoms): 851 to 887 s each on 16 vCPUs (AMD EPYC)."]}